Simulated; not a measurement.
{"formula": "Sc3ZrRu", "space_group": "C2/m", "property": "relaxed structure and formation energy", "method": {"name": "r²SCAN", "program": "dft", "known_error": "On alloys and other crystals with few anions or none in our tests, it missed measured formation enthalpies by 0.05 eV per atom and volumes by 1.5% on average. Its competing phases and elements may have used any of our builds. Put on one zero, their energies agreed within 0.13 meV per atom in nine of ten, but about one magnetic run in fifty ended in another state."}, "notes": ["A learned potential took the relaxation's first steps, and DFT finished it. No distortion of lower symmetry was looked for, except any that an order of spins or orbitals brings, so the crystal may be unstable against one.", "The hull is built from a list of measured and predicted phases of these elements, in the same method. Most of those were relaxed by a learned potential and then loosely by DFT, which in a few left the potential's cell as it was.", "In our tests the cohesive energies of 22 transition metals missed by 0.4 eV per atom on average, and a compound carries its elements' errors in proportion.", "The states at the Fermi level are averaged over about 0.1 eV.", "A label such as Sc1 counts that element's sites, in the structure's order.", "The formation energy is relative to hcp Sc (ferromagnetic in r²SCAN, unlike the real metal; the moments lower that metal by about 40 meV per Sc atom), ω-Zr (lower in r²SCAN than its usual form) and hcp Ru.", "Our list of phases has no other structure of this formula, so none was compared."], "values": {"formation_energy_eV_per_atom": -0.279, "energy_above_hull_meV_per_atom": 35, "cohesive_energy_eV_per_atom": 5.09, "band_gap_eV": 0.0, "states_at_fermi_level_per_eV_per_atom": 0.69, "unenhanced_sommerfeld_coefficient_mJ_per_K2_per_mol_of_atoms": 1.63, "density_g_per_cm3": 5.05, "volume_Å3_per_atom": 21.53, "magnetic_order": "none", "dimensions_of_bonding": 3, "is_polar": false, "nearest_neighbours_Å": {"Zr–Ru": 2.69, "Sc–Ru": 2.74, "Sc–Zr": 3.08}, "neighbours": {"Sc1": "4 Ru (2 at 2.74 and 2 at 2.82 Å), 8 Sc (1 at 3.04, 3 at 3.30 and 4 at 3.44 Å) and 1 Zr at 3.14 Å", "Sc2": "2 Ru at 2.82 Å (71° apart), 3 Zr (1 at 3.11 and 2 at 3.32 Å) and 8 Sc (3 at 3.30, 2 at 3.31 and 3 at 3.44 Å)", "Sc3": "4 Zr (2 at 3.08 and 2 at 3.25 Å) and 8 Sc at 3.16 to 3.44 Å", "Zr": "2 Ru at 2.69 Å (75° apart), 8 Sc at 3.08 to 3.32 Å and 2 Zr at 3.30 Å [anticuboctahedron]", "Ru": "2 Zr at 2.69 Å and 6 Sc (2 at 2.74 and 4 at 2.82 Å)"}, "shortest_distances_of_other_pairs_Å": {"Ru–Ru": 3.28}, "lowest_mixture_of_other_formulas": [{"formula": "Sc11Ru4", "space_group": "Fm-3m", "share_of_atoms": 0.75, "formation_energy_eV_per_atom": -0.411, "structure_is_from": "the Materials Project"}, {"formula": "ScZr8", "space_group": "P6/mmm", "share_of_atoms": 0.225, "formation_energy_eV_per_atom": -0.02, "structure_is_by_analogy": true}, {"formula": "Sc", "share_of_atoms": 0.025}], "energy_above_that_mixture_meV_per_atom": 35}, "structure": {"cell": {"a": 11.68, "b": 3.298, "c": 11.199, "beta": 93.63}, "sites": [["Sc", "4i", 0.1235, 0, 0.464], ["Sc", "4i", 0.2263, 0, 0.7456], ["Sc", "4i", 0.3684, 0, 0.0244], ["Zr", "4i", 0.0301, 0, 0.1954], ["Ru", "4i", 0.4483, 0, 0.3601]], "relaxed_in": "r²SCAN", "before_relaxation": {"source": "a calculated one from the Alexandria database", "space_group": "C2/m", "cell": {"a": 11.628, "b": 3.298, "c": 11.209, "beta": 93.54}, "sites": [["Sc", "4i", 0.1248, 0, 0.4633], ["Sc", "4i", 0.2273, 0, 0.7457], ["Sc", "4i", 0.3682, 0, 0.025], ["Zr", "4i", 0.0313, 0, 0.1937], ["Ru", "4i", 0.4471, 0, 0.3604]]}}, "notes_on_the_results": {"notes": ["No lower state came from starting with parallel or opposed spins."]}, "run_times": {"relaxation_and_ground_state": ["The learned potential PET-MAD, first guess at the structure, which DFT may not use (10 atoms): 18 s on 4 vCPUs (AMD EPYC).", "r²SCAN single point, 3 runs (10 atoms): from 14 s (180 k-points, light settings) to 23 s (48 k-points, spin-polarised) on 4 vCPUs (AMD EPYC), summing to 51 s.", "r²SCAN single point, 9 runs: from 9 s (10 atoms, 180 k-points, spin-polarised, light settings) to 47 s (20 atoms, 96 k-points, spin-polarised, light settings) on 16 vCPUs (AMD EPYC), summing to 3.0 min.", "r²SCAN relaxation (10 atoms, 192 k-points, 6 steps): 18 s on 16 vCPUs (AMD EPYC).", "r²SCAN single point with band energies (10 atoms, 225 k-points, bands at 283 k-points): 17 s on 16 vCPUs (AMD EPYC).", "Together these used 62 vCPU-minutes."]}}